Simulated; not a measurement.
{"formula": "Y4MnS7", "space_group": "Cm", "property": "relaxed structure and formation energy", "method": {"name": "r²SCAN", "program": "dft", "known_error": "On compounds other than oxides and halides in our tests, it missed measured formation enthalpies by 0.06 eV per atom and volumes by 1.6% on average. Its competing phases and elements may have used any of our builds. Put on one zero, their energies agreed within 0.13 meV per atom in nine of ten, but about one magnetic run in fifty ended in another state."}, "notes": ["A learned potential took the relaxation's first steps, and DFT finished it. No distortion of lower symmetry was looked for, except any that an order of spins or orbitals brings, so the crystal may be unstable against one.", "The hull is built from a list of measured and predicted phases of these elements, in the same method. Most of those were relaxed by a learned potential and then loosely by DFT, which in a few left the potential's cell as it was.", "In our tests the cohesive energies of 22 transition metals missed by 0.4 eV per atom on average, and a compound carries its elements' errors in proportion.", "A label such as Y1 counts that element's sites, in the structure's order.", "Our list of phases has no other structure of this formula, so none was compared.", "The relaxed crystal is itself among the listed phases, one from the Materials Project.", "Its gap is called direct or indirect in the zone of the magnetic cell, which is twice as large as the crystal's primitive cell and folds its bands.", "r²SCAN can choose the wrong magnetic order, or give one to a crystal that really has none."], "caution": "Some of these results are doubtful; see the notes after them.", "values": {"formation_energy_eV_per_atom": -2.16, "energy_above_hull_meV_per_atom": 34, "cohesive_energy_eV_per_atom": 5.53, "band_gap_eV": 1.13, "gap_is_direct": false, "least_direct_gap_eV": 1.26, "density_g_per_cm3": 3.99, "volume_Å3_per_atom": 22.04, "magnetic_order": "antiferromagnetic", "kind_of_order_is_decided_in_this_method": true, "net_moment_μB_per_formula_unit": 0.0, "dimensions_of_bonding": 3, "is_polar": true, "nearest_neighbours_Å": {"Mn–S": 2.52, "Y–S": 2.66}, "neighbours": {"Y1 and Y2": "6 S at 2.66 to 2.77 Å [YS₆ octahedron, angles 84 to 97°]", "Y3": "7 S at 2.71 to 2.99 Å [1 more S at 3.80 Å]", "Y4": "8 S at 2.71 to 3.46 Å", "Mn": "6 S at 2.52 to 2.66 Å [MnS₆ octahedron, angles 86 to 94°]", "S1": "1 Mn at 2.52 Å and 3 Y (1 at 2.66 and 2 at 2.71 Å)", "S2": "2 Mn at 2.64 Å and 3 Y (1 at 2.70 and 2 at 2.87 Å)", "S3 and S5": "5 Y at 2.72 to 3.13 Å", "S4": "2 Mn at 2.63 Å and 3 Y (2 at 2.67 and 1 at 3.46 Å)", "S6": "1 Mn at 2.66 Å and 4 Y (2 at 2.77 and 2 at 2.91 Å)", "S7": "4 Y (1 at 2.70, 2 at 2.71 and 1 at 2.72 Å)"}, "shortest_distances_of_other_pairs_Å": {"Y–Mn": 3.68, "Y–Y": 3.81, "Mn–Mn": 3.81}, "lowest_mixture_of_other_formulas": [{"formula": "Y2S3", "space_group": "Ia-3", "share_of_atoms": 0.833, "formation_energy_eV_per_atom": -2.408, "structure_is_by_analogy": true}, {"formula": "MnS", "space_group": "F-43m", "share_of_atoms": 0.167, "formation_energy_eV_per_atom": -1.12, "structure_is_from": "the Materials Project"}], "energy_above_that_mixture_meV_per_atom": 34}, "measured": ["Measured on MnY4S7 (monoclinic, Y5S7 type, C2/m): density 3.89 g/cm³ (directly measured density)."], "structure": {"cell": {"a": 12.553, "b": 3.806, "c": 11.473, "beta": 105.22}, "sites": [["Y", "2a", 0, 0, 0], ["Y", "2a", 0.1179, 0, 0.4387], ["Y", "2a", 0.3073, 0, 0.2023], ["Y", "2a", 0.6929, 0, 0.7967], ["Mn", "2a", 0.8893, 0, 0.5846], ["S", "2a", 0.0368, 0, 0.7822], ["S", "2a", 0.2724, 0, 0.6525], ["S", "2a", 0.3393, 0, 0.9534], ["S", "2a", 0.5041, 0, 0.5167], ["S", "2a", 0.6602, 0, 0.0578], ["S", "2a", 0.7483, 0, 0.3667], ["S", "2a", 0.9642, 0, 0.2216]], "relaxed_in": "r²SCAN", "before_relaxation": {"source": "a calculated one from the Materials Project", "space_group": "Cm", "cell": {"a": 12.557, "b": 3.805, "c": 11.461, "beta": 105.16}, "sites": [["Y", "2a", 0, 0, 0], ["Y", "2a", 0.1141, 0, 0.4388], ["Y", "2a", 0.3073, 0, 0.2052], ["Y", "2a", 0.6929, 0, 0.8007], ["Mn", "2a", 0.8856, 0, 0.5839], ["S", "2a", 0.0353, 0, 0.7811], ["S", "2a", 0.2687, 0, 0.653], ["S", "2a", 0.3393, 0, 0.9545], ["S", "2a", 0.4954, 0, 0.5096], ["S", "2a", 0.6601, 0, 0.0583], ["S", "2a", 0.7442, 0, 0.3665], ["S", "2a", 0.963, 0, 0.221]]}}, "notes_on_the_results": {"notes": ["Through its 6 to 8 S, each Y shares faces with 0 to 2 Y, edges with 5 to 8 Y and 0 to 3 Mn, and corners with 2 to 6 Y and 1 to 2 Mn. Through its 6 S, Mn shares edges with 6 Y and 2 Mn, and corners with 7 Y.", "The formation energy is relative to hcp Y (ferromagnetic in r²SCAN, unlike the real metal; the moments lower that metal by about 40 meV per Y atom), antiferromagnetic δ-Mn (lower in r²SCAN than its usual form) and orthorhombic S₈.", "The Y₂S₃ in the mixture lies 9 meV per atom below a measured form, which is in space group P2_1/m (COD 4030479).", "The MnS in the mixture lies 45 meV per atom below its usual form, which is in space group Fm-3m (COD 9008675).", "Without a U, the gap in r²SCAN of a compound with moments on an open d shell can be several times too narrow."]}, "run_times": {"relaxation_and_ground_state": ["r²SCAN single point, 4 runs (12 atoms, spin-polarised): from 12 s (48 k-points) to 55 s (160 k-points) on 4 vCPUs, summing to 2.3 min.", "r²SCAN single point, 2 runs (spin-polarised): 3 s (12 atoms, 192 k-points) and 4 s (24 atoms, 80 k-points) on one H100 GPU.", "r²SCAN single point, 7 runs (spin-polarised, light settings): from 8 s (12 atoms, 96 k-points) to 25 s (24 atoms, 48 k-points) on 16 vCPUs (AMD EPYC), summing to 2.0 min.", "r²SCAN relaxation (12 atoms, 80 k-points, spin-polarised, 6 steps): 14 s on 16 vCPUs (AMD EPYC).", "r²SCAN single point with band energies, 3 runs (24 atoms, 80 k-points, spin-polarised): from 54 s (bands at 30 k-points) to 1.9 min (bands at 87 k-points) on 16 vCPUs (AMD EPYC), summing to 4.2 min.", "Together these used 1.9 vCPU-hours and 7 s of an H100."]}}